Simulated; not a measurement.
{"formula": "GdAlO3", "space_group": "Pnma", "property": "relaxed structure and ground state", "method": {"name": "PBEsol", "program": "dft", "in_general": "The crystal is relaxed with density functional theory in a plane-wave PAW code, using PBEsol, a GGA functional, with spin. DFT starts from a learned potential's guess (PET-MAD or PET-OMat) where that lies near the starting structure, and from the starting structure too where the guess goes far. A few collinear magnetic orders are tried wherever a moment survives, and the relaxation keeps the starting symmetry unless such an order lowers it. All this is at 0 K, for perfectly ordered crystals, without zero-point energy, spin–orbit coupling, a Hubbard U or long-range dispersion forces."}, "values": {"volume_Å3_per_atom": 10.31, "density_g_per_cm3": 7.48, "formation_energy_eV_per_atom": -3.378, "band_gap_eV": 3.49, "least_direct_gap_eV": 3.5, "magnetic_order": "antiferromagnetic", "net_spin_moment_μB_per_formula_unit": 0.0, "largest_atomic_spin_moment_μB": 6.79}, "structure": {"cell": {"a": 5.31, "b": 7.426, "c": 5.228}, "sites": [["Gd", "4c", 0.0437, 0.25, 0.4898], ["Al", "4a", 0, 0, 0], ["O", "4c", 0.4831, 0.25, 0.5777], ["O", "8d", 0.2123, 0.5413, 0.7127]], "relaxed_in": "PBEsol", "starting_structure": "a measured one from the Crystallography Open Database", "before_relaxation": {"space_group": "Pnma", "cell": {"a": 5.305, "b": 7.449, "c": 5.254}, "sites": [["Gd", "4c", 0.0378, 0.25, 0.4919], ["Al", "4a", 0, 0, 0], ["O", "4c", 0.4861, 0.25, 0.5721], ["O", "8d", 0.215, 0.5382, 0.7153]]}}, "measured": ["Measured at 295 K: a = 5.305 Å, b = 7.449 Å and c = 5.254 Å (Acta Crystallographica C, 2004; COD 2014561). The relaxed volume is 0.7% smaller. In the measured cell, the relaxed fractional coordinates put every atom within 0.04 Å of its measured place."], "notes_on_the_results": {"notes": ["Relaxed GdAlO₃: space group Pnma, 20 atoms in the primitive cell, 10.31 Å³ per atom, 7.48 g/cm³", "Neighbours: Gd has 8 O at 2.28 to 2.62 Å [2 more O at 2.98 to 3.01 Å]. Al has 6 O (4 at 1.90 and 2 at 1.91 Å) [AlO₆ octahedron]. O1 has 2 Al at 1.90 Å (155° apart) and 2 Gd at 2.28 and 2.38 Å. O2 has 2 Al at 1.90 and 1.91 Å (155° apart) and 3 Gd (1 at 2.32, 1 at 2.49 and 1 at 2.62 Å). The shortest Gd–Al distance is 3.05 Å, Gd–Gd 3.65 Å and Al–Al 3.71 Å.", "Formation energy: −3.378 eV per atom, from hcp Gd (space group P6_3/mmc, antiferromagnetic in PBEsol, unlike the real metal), fcc Al (space group Fm-3m) and O₂ molecules.", "Magnetism: antiferromagnetic, with no net moment. Spins are opposed in all of the Gd–Gd pairs at 3.65 Å and in all at 3.74 Å. The spins form alternating (110) layers, 2.2 Å apart. The pairs that O bridges at over 140° are Gd–O–Gd at 5.04 to 5.31 Å (160 to 166°), all parallel. The moments within atomic spheres, whose radii are about 0.4 of each atom's shortest bond and so grow with it, are Gd ±6.79 μB.", "This is the lowest state found from 13 collinear starts. On the structure relaxed from parallel spins, rougher runs with fewer k-points give the states these energies in meV per Gd, by the share of Gd–Gd pairs that are opposed: this order (all at 3.65 Å, all at 3.74 Å, none at 5.04 Å, none at 5.23 Å and none at 5.31 Å), −4.2; all at 3.65 Å, half at 3.74 Å, half at 5.04 Å, none at 5.23 Å and none at 5.31 Å, −3.5; half at 3.65 Å, all at 3.74 Å, half at 5.04 Å, all at 5.23 Å and all at 5.31 Å, −2.9; all at 3.65 Å, none at 3.74 Å, all at 5.04 Å, none at 5.23 Å and none at 5.31 Å, −2.7; parallel, 0. With the full k-points, and relaxed only where that promised a gain, this state lies 4.2 meV per Gd below parallel spins. This order promised next to none, so its structure is the one to which the parallel start relaxed. The list leaves out further states, from −2.6 up.", "Band gap (PBEsol): 3.49 eV, indirect, from Γ to the zone-boundary point k = (0.5, 0, 0). The least direct gap is 3.50 eV, at Γ. Here k is in the reciprocal axes of the conventional cell."]}, "run_times": {"this_calculation": ["PBEsol single point, 16 runs (spin-polarised): from 19 s (20 atoms, 32 k-points, light settings) to 86 s (20 atoms, 200 k-points) on 4 vCPUs (Intel Xeon), summing to 9.7 min.", "PBEsol single point, 3 runs (spin-polarised): from 6 s (40 atoms, 16 k-points, light settings) to 44 s (20 atoms, 200 k-points) on 16 vCPUs, summing to 58 s.", "PBEsol relaxation (20 atoms, 54 k-points, spin-polarised, 6 steps): 16 s on 16 vCPUs (AMD EPYC).", "PBEsol single point with band energies, 3 runs (20 atoms, 200 k-points, spin-polarised): from 16 s (bands at 8 k-points) to 47 s (bands at 21 k-points) on 16 vCPUs (AMD EPYC), summing to 90 s.", "Together these used 82 vCPU-minutes."]}}